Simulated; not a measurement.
{"reaction": "Hf(NMe2)3(acac) → Hf(NMe2)3 + acac", "what": "Loss of acac from (acetylacetonato)tris(dimethylamido)hafnium as a radical, in the gas", "ligands": {"NMe2": "dimethylamido", "acac": "acetylacetonato"}, "about": "Each species is calculated as one uncharged molecule in vacuum, in its lowest form found, whatever its form in a real solid, liquid or vapour. Molecules are chosen to fill series, and some have never been made.", "series": ["Loss of acac from M(NMe2)3(acac) as a radical, in the gas", "Loss of X from Hf(NMe2)3X as a radical, in the gas"], "method": {"program": "The DFT code, in Gaussian basis sets, with all electrons and scalar relativity (X2C).", "structures": "Shapes, conformers and spins were searched with the learned potential OrbMol-v2. The lowest few of each spin were then relaxed in PBE0-D3(BJ), which also gave the harmonic vibrations. That used x2c-TZVPPall on C and H, and the energies' basis on other atoms.", "energies": "Single points on those structures, each with a search for lower electronic states, in x2c-TZVPPall (quadruple zeta from K on) with added diffuse functions, and with no counterpoise correction. Open shells are unrestricted, and so is a singlet where that lowers it. Each species has the spin that is lowest in ωB97M-V, which is the main method. ωB97M(2) is a double hybrid. Its second-order term can fail badly for a partly filled d shell, above all in the first row.", "CCSD(T)": "On restricted Hartree–Fock orbitals, in x2c-TZVPPall, plus MP2's change on going to x2c-QZVPPall with added diffuse functions. Hf to Hg instead have cc-pwCVTZ-PP and cc-pwCVQZ-PP, with core potentials. The valence is correlated, with any shells just under it, and the rest is frozen. It isn't extrapolated to a complete basis.", "thermal_terms": "An ideal gas at 1 bar, of rigid rotors with PBE0-D3(BJ)'s unscaled harmonic vibrations. The entropy of modes under about 100 cm⁻¹ is damped by Grimme's formula. Only one conformer counts, so entropies and free energies of floppy molecules are rough. All the methods share these terms, and the spin–orbit shift.", "charges_and_bond_orders": "Intrinsic charges and spin populations come from the DFT code's own form of intrinsic atomic orbitals, and bond orders are Wiberg–Mayer indices in similar orbitals.", "spin_orbit_coupling": "Its shift is that of self-consistent two-component PBE0, in a triple-zeta basis with spin–orbit core potentials on heavy atoms. A light degenerate radical has its first-order lowering instead, and a free F, Cl or Br atom has its hydride's shift plus that lowering (an atom's from the DFT code's built-in PBE atom)."}, "check_against_measurements": "This reaction counts as unchecked, as the check had too few cases like it. On 30 measured transition metals' bond enthalpies (nearly all to F, Cl or methyl, and none of them to Zr or Hf), ωB97M-V is off by a mean of 18 kJ/mol (4.8%), and passes the marks that were set beforehand.", "check_of_the_search": "Of 139 random reactions that were searched again, with 2.5 times the effort and other random starts, 0 of 263 species and 2 of 32 saddles came out over 4 kJ/mol lower. The largest fall in a barrier was 41 kJ/mol (13%). The reaction enthalpies moved by a mean of 0.1 kJ/mol (0.04%). That leaves out 1 whose repeat hadn't ended.", "products_less_reactants": {"enthalpy_at_298_K_kJ_per_mol": {"ωB97M-V": 536.9, "PBE0-D3(BJ)": 512.0, "r²SCAN-D4": 513.3, "ωB97M(2)": 537.6, "CCSD(T)": 536.5}, "agreement": "The 5 values agree on its sign. They span 26 kJ/mol, or 5% of ωB97M-V's.", "its_parts_kJ_per_mol": {"ωB97M-V electronic energy": 547.8, "spin–orbit shift": -0.5, "PBE0-D3(BJ) zero-point energy": -12.6, "heating to 298 K": 2.2}, "PBE0-D3(BJ)_entropy_at_298_K_J_per_mol_K": 225, "ωB97M-V_Gibbs_energy_at_1_bar_kJ_per_mol": {"298 K": 470, "500 K": 424, "700 K": 379}, "D3(BJ)_dispersion's_part_of_PBE0's_value_kJ_per_mol": 25.6}, "the_broken_bond_in_PBE0-D3(BJ)": {"ligand": "acac", "binds": "by 2 of its 2 possible donor atoms", "distances_Å": {"Hf–O": [2.152, 2.16]}, "sum_of_those_bonds'_orders": 0.93, "ligand's_intrinsic_charge_e": -0.4, "ligand's_Bader_charge_e": -0.73, "electronic_energy_to_part_the_unrelaxed_fragments_kJ_per_mol": 622, "their_relaxation_afterwards_kJ_per_mol": {"the rest": -43, "the ligand": -57}}, "ceilings_on_the_rate": {"method": "A rough ceiling, as no path was searched: the equilibrium constant, times the rate at which the two products would rejoin if every collision of hard spheres 5 Å across did so, and at most kT/h. A barrier to rejoining, a change of spin or the need to line up makes the real rate lower, perhaps by powers of ten. It's the forward rate alone, in the high-pressure limit, so a small molecule at a reactor's pressure can be far slower, and a surface far faster. The rates aren't checked against measurements, and an error of 10 kJ/mol changes one 8-fold at 300 °C. The methods share their entropies, whose error can be tenfold too, and isn't in the spread.", "200 °C": {"log10_of_the_rate_per_s": {"ωB97M-V": -37.8, "PBE0-D3(BJ)": -35.1, "r²SCAN-D4": -35.2, "ωB97M(2)": -37.9, "CCSD(T)": -37.8}, "spread_across_methods_in_powers_of_ten": 2.8, "in_ωB97M-V": {"set_by": "the products' parting", "ΔH_kJ_per_mol": 535, "log10_of_the_prefactor_of_exp(−ΔH/RT)_per_s": 21.3}}, "300 °C": {"log10_of_the_rate_per_s": {"ωB97M-V": -27.5, "PBE0-D3(BJ)": -25.3, "r²SCAN-D4": -25.4, "ωB97M(2)": -27.6, "CCSD(T)": -27.5}, "spread_across_methods_in_powers_of_ten": 2.3, "in_ωB97M-V": {"set_by": "the products' parting", "ΔH_kJ_per_mol": 534, "log10_of_the_prefactor_of_exp(−ΔH/RT)_per_s": 21.1}}, "400 °C": {"log10_of_the_rate_per_s": {"ωB97M-V": -20.3, "PBE0-D3(BJ)": -18.4, "r²SCAN-D4": -18.5, "ωB97M(2)": -20.4, "CCSD(T)": -20.3}, "spread_across_methods_in_powers_of_ten": 2.0, "in_ωB97M-V": {"set_by": "the products' parting", "ΔH_kJ_per_mol": 533, "log10_of_the_prefactor_of_exp(−ΔH/RT)_per_s": 21.0}}}, "species": [{"species": "Hf(NMe2)3(acac)", "name": "(acetylacetonato)tris(dimethylamido)hafnium", "formula": "C11H25HfN3O2", "spin": "singlet", "starts_relaxed": {"by the learned potential": 32, "by DFT, until clearly higher": 2}, "in_PBE0-D3(BJ)": {"bonds_to_the_centre": [{"ligand": "NMe2", "count": 3, "distances_Å": {"Hf–N": 2.046}, "bond_order": 0.93, "relaxed_force_constant_N_per_m": 289, "ligand's_intrinsic_charge_e": -0.36}, {"ligand": "acac", "count": 1, "binds": "by 2 of its 2 possible donor atoms", "distances_Å": {"Hf–O": [2.152, 2.16]}, "sum_of_those_bonds'_orders": 0.93, "ligand's_intrinsic_charge_e": -0.4}], "angles_degrees": {"N–Hf–N": [101, 112], "N–Hf–O": [83, 90, 123, 159], "O–Hf–O": [76]}, "centre's_charge_e": {"intrinsic": 1.46, "Bader": 2.56}, "dipole_moment_D": 3.44, "highest_filled_level_eV": -5.36, "orbital_gap_eV": 3.73, "zero_point_energy_kJ_per_mol": 937.8, "entropy_at_298_K_J_per_mol_K": 682, "strongest_harmonic_infrared_bands_[cm⁻¹,km/mol]": [[991, 353], [1585, 459], [1660, 737], [2959, 675], [2988, 330]], "atoms_Å": "Hf 0.000 0.000 0.000; C -3.071 0.152 0.480; N -1.786 -0.300 0.951; C -1.911 -0.966 2.224; H -3.775 -0.686 0.363; H -3.537 0.863 1.180; H -2.979 0.647 -0.488; H -0.945 -1.332 2.577; H -2.585 -1.833 2.162; H -2.317 -0.296 2.997; C 1.738 0.451 2.511; N 1.372 0.928 1.200; C 2.068 2.150 0.885; H 2.821 0.267 2.586; H 1.479 1.178 3.296; H 1.233 -0.487 2.747; H 3.159 2.010 0.908; H 1.834 2.951 1.604; H 1.799 2.505 -0.111; C -0.458 1.726 -2.704; N -0.488 1.515 -1.285; C -0.996 2.678 -0.592; H -1.461 1.942 -3.104; H 0.180 2.582 -2.975; H -0.074 0.842 -3.210; H -0.374 3.567 -0.774; H -2.021 2.926 -0.904; H -1.019 2.516 0.492; C 1.216 -2.363 -3.613; C 1.009 -2.141 -2.149; O 0.540 -1.006 -1.824; C 1.326 -3.146 -1.238; C 1.152 -2.988 0.139; C 1.507 -4.096 1.078; O 0.698 -1.933 0.665; H 1.618 -3.350 -3.833; H 0.264 -2.233 -4.132; H 1.895 -1.599 -3.997; H 1.721 -4.079 -1.610; H 2.255 -3.736 1.787; H 1.890 -4.974 0.560; H 0.623 -4.370 1.656"}}, {"species": "Hf(NMe2)3", "name": "tris(dimethylamido)hafnium", "formula": "C6H18HfN3", "spin": "doublet", "⟨S²⟩_in_ωB97M-V": 0.752, "starts_relaxed": {"by the learned potential": 32, "by DFT, until clearly higher": 1}, "in_PBE0-D3(BJ)": {"bonds_to_the_centre": [{"ligand": "NMe2", "count": 3, "distances_Å": {"Hf–N": 2.024}, "bond_order": 1.01, "relaxed_force_constant_N_per_m": 302, "ligand's_intrinsic_charge_e": -0.33}], "angles_degrees": {"N–Hf–N": [120]}, "centre's_charge_e": {"intrinsic": 0.98, "Bader": 1.86}, "centre's_intrinsic_spin_population": 1.04, "dipole_moment_D": 0.32, "highest_filled_level_eV": -4.0, "orbital_gap_eV": 3.04, "zero_point_energy_kJ_per_mol": 639.5, "entropy_at_298_K_J_per_mol_K": 534, "strongest_harmonic_infrared_bands_[cm⁻¹,km/mol]": [[984, 354], [1293, 151], [2971, 678], [3010, 225], [3069, 131]], "atoms_Å": "Hf 0.000 0.000 0.000; C 2.575 1.302 -0.858; N 1.780 0.101 -0.957; C 2.414 -0.897 -1.779; H 2.723 1.781 -1.837; H 3.569 1.097 -0.437; H 2.100 2.036 -0.198; H 3.382 -1.215 -1.366; H 2.600 -0.523 -2.796; H 1.783 -1.784 -1.875; C -2.120 1.656 1.350; N -0.992 1.705 0.450; C -0.739 3.041 -0.024; H -1.969 2.306 2.224; H -3.052 1.972 0.860; H -2.275 0.643 1.735; H 0.094 3.054 -0.732; H -1.612 3.456 -0.546; H -0.493 3.728 0.798; C -0.179 -3.003 0.102; N -0.945 -1.782 0.170; C -2.350 -2.036 0.350; H 0.892 -2.793 0.006; H -0.301 -3.609 1.011; H -0.474 -3.627 -0.754; H -2.553 -2.567 1.292; H -2.920 -1.104 0.363; H -2.756 -2.652 -0.465"}}, {"species": "acac", "name": "the neutral radical of the acetylacetonato ligand", "formula": "C5H7O2", "smiles": "CC(=O)C=C(C)[O]", "spin": "doublet", "⟨S²⟩_in_ωB97M-V": 0.77}], "run_times": ["search over shapes, conformers and spins, with the learned potential OrbMol-v2, 3 runs (14 to 42 atoms): 49 to 543 s each on 4 vCPUs (AMD EPYC).", "PBE0-D3(BJ) relaxations and vibrations, in the DFT code, 2 runs (28 to 42 atoms): 367 to 1,293 s each on 16 vCPUs (AMD EPYC).", "single points in four functionals, with PBE0's charges and bond orders, in the DFT code, 2 runs (28 to 42 atoms): 234 to 549 s each on 16 vCPUs (AMD EPYC).", "PBE0-D3(BJ) relaxations and vibrations, in the DFT code (14 atoms): 62 s on 4 vCPUs (AMD EPYC).", "single points in four functionals, with PBE0's charges and bond orders, in the DFT code (14 atoms): 60 s on 4 vCPUs (AMD EPYC).", "PBE0 single points without and with spin–orbit coupling, in the DFT code (42 atoms): 56 s on 16 vCPUs (AMD EPYC).", "CCSD(T) in a triple-zeta basis, and MP2 in a quadruple-zeta one, in the DFT code (42 atoms): 241 s on one H200.", "PBE0 single points without and with spin–orbit coupling, in the DFT code (28 atoms): 122 s on 8 vCPUs (AMD EPYC).", "CCSD(T) in a triple-zeta basis, and MP2 in a quadruple-zeta one, in the DFT code (28 atoms): 174 s on one H100.", "PBE0 single points without and with spin–orbit coupling, in the DFT code (14 atoms): 97 s on 4 vCPUs (AMD EPYC).", "CCSD(T) in a triple-zeta basis, and MP2 in a quadruple-zeta one, in the DFT code (14 atoms): 330 s on 16 vCPUs (AMD EPYC).", "PBE0-D3(BJ) single points of the two unrelaxed fragments, in the DFT code (28 atoms): 47 s on 16 vCPUs (Intel Xeon)."]}